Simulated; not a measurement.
{"molecule": "MoOCl(NEt2)", "what": "The cross section and rate for the ionisation of chloro(diethylamido)oxomolybdenum by electrons, with its polarisability, in the gas", "formula": "C4H10ClMoNO", "ligands": {"NEt2": "diethylamido"}, "about": "Each species is calculated as one molecule in vacuum, in its lowest form found. Molecules are chosen to fill series, and some have never been made.", "series": ["The ions of MoOClX, in the gas"], "method": {"structure": "The lowest form found of the neutral, a triplet, from starts that the learned potential OrbMol-v2 proposed. It was relaxed in ωB97X-D3(BJ), in PySCF.", "cross_section": "The binary-encounter-Bethe (BEB) model of Kim and Rudd (Phys. Rev. A 50, 3954), a formula with no fitted constant, on the binding and kinetic energies of Hartree–Fock orbitals from PySCF 2.15.1. Those are in def2-TZVP. The level with the largest share (86%) of the orbital that ωB97X-D3(BJ)'s ion lacks is moved to ωB97M-V's vertical ionisation energy, as is any that lies above that, and the others keep Hartree–Fock's energies, which are often too deep. The rates depend strongly on those levels, so they're rougher than the peak. It's the total over all the ions that a collision gives, but leaves out excitation followed by autoionisation. Orbitals of like energies are listed together. Atoms beyond Ne have that basis uncontracted, and SBKJC core potentials, after Huo and Kim (Chem. Phys. Lett. 319, 576). Ionisation from those cores is left out.", "on_G₀W₀'s_levels": "The same sum, on ωB97X-D3(BJ)'s orbitals in that basis, with their binding energies from PySCF's G₀W₀ (density-fitted, by analytic continuation), and with no level moved. Each estimates a band of the photoelectron spectrum, without spin–orbit coupling, though beyond about 20 eV a real band often breaks up into satellites. Levels that DFT puts deeper than 40 eV only keep DFT's energies, and are marked so. A level's make-up is Löwdin's, in the free atoms' orbitals. Each spin has levels of its own, which only roughly stand for the ion's multiplets.", "dipole_and_polarisability": "ωB97M-V without its VV10 term, in PySCF, with all electrons in x2c-TZVPPall and diffuse functions. The polarisability is the electronic part alone, from the dipole in small static fields."}, "checks_against_measurements": ["On 1 measured peak cross section of a transition metal's compound, BEB on Hartree–Fock's levels is off by 0.30 Å² (2.0%), but that is too few to judge. BEB on G₀W₀'s levels is off by 9.7%.", "The rates, and the cross sections away from the peak, aren't checked.", "On 23 measured first photoelectron bands of transition metals' compounds (mostly closed shells), G₀W₀ is off by a mean of 0.25 eV (2.6%) and at most 0.7 eV, which passes the limit of 5% that was set beforehand. Their deeper levels aren't checked.", "On 16 measured polarisabilities (of hydrides, halides, three metallocenes and OsO4), ωB97M-V is off by a mean of 0.31 Å³ (3.6%), which passes the limit of 6% that was set beforehand, as do its trends. It had no case like this one, so this counts as unchecked."], "doubts": ["Some of these results are doubtful; see the notes after them."], "vertical_ionisation_energy_eV": {"ωB97M-V": 7.92, "PBE0-D3(BJ)": 7.78, "r²SCAN-D4": 7.56, "B2GP-PLYP-D3(BJ)": 8.03}, "Hartree–Fock_orbitals_[binding_eV,kinetic_eV,electrons]": [[9.3, 45.0, 1, "moved to the ionisation energy"], [10.2, 40.3, 1], [10.6, 45.7, 1], [11.4, 39.4, 1], [12.0, 30.3, 1], [12.2, 24.2, 2], [12.4, 38.0, 1], [13.0, 43.2, 2], [13.6, 30.7, 3], [13.8, 37.9, 3], [14.0, 37.7, 1], [14.5, 31.8, 2], [14.7, 28.3, 1], [14.7, 33.8, 1], [14.8, 37.8, 1], [15.0, 44.5, 1], [15.6, 59.2, 3], [15.9, 30.1, 1], [15.9, 40.2, 1], [16.7, 38.3, 2], [16.9, 25.2, 2], [18.0, 31.0, 2], [18.2, 24.9, 2], [22.3, 36.8, 2], [23.2, 37.3, 2], [26.7, 38.8, 2], [28.5, 16.8, 2], [28.6, 34.8, 2], [32.5, 70.3, 1], [32.9, 47.4, 1], [33.0, 56.8, 1], [34.5, 84.0, 1], [49.3, 51.7, 1], [50.3, 50.1, 1], [52.7, 49.6, 1], [54.9, 49.8, 3], [82.5, 33.1, 1], [85.7, 32.7, 1], [306.3, 435.9, 8], [423.4, 601.9, 2], [560.2, 794.6, 2]], "BEB_cross_section_Å²": {"8 eV": 0.00651, "10 eV": 0.193, "12 eV": 0.56, "15 eV": 2.14, "20 eV": 6.49, "30 eV": 13.1, "50 eV": 19.0, "70 eV": 20.5, "100 eV": 20.2, "200 eV": 16.4, "500 eV": 9.76, "1000 eV": 5.95}, "its_peak": {"eV": 79, "Å²": 20.6}, "BEB_rate_coefficient_for_Maxwellian_electrons_m³_per_s": {"kT = 2 eV": {"value": 4.2e-16, "with_the_methods'_highest_and_lowest_ionisation_energies": [4.1e-16, 4.7e-16]}, "kT = 3 eV": {"value": 3.4e-15, "with_the_methods'_highest_and_lowest_ionisation_energies": [3.3e-15, 3.6e-15]}, "kT = 5 eV": {"value": 2.3e-14, "with_the_methods'_highest_and_lowest_ionisation_energies": [2.3e-14, 2.4e-14]}, "kT = 10 eV": {"value": 1.3e-13, "with_the_methods'_highest_and_lowest_ionisation_energies": [1.3e-13, 1.3e-13]}}, "on_G₀W₀'s_levels": {"G₀W₀_levels_[binding_eV,kinetic_eV,electrons,make-up]": [[8.0, 50.5, 1, "40% Mo 4d, 28% N 2p"], [8.5, 47.3, 1, "62% Mo 4d"], [9.1, 41.6, 1, "57% N 2p"], [9.7, 41.5, 1, "33% Mo 4d, 31% N 2p"], [11.1, 30.3, 2, "80% Cl 3p"], [11.2, 26.0, 1, "84% Cl 3p"], [11.4, 37.7, 1, "48% Cl 3p"], [11.5, 42.6, 1, "35% Cl 3p, 25% O 2p"], [11.9, 35.6, 1, "49% Cl 3p, 24% Mo 4d"], [12.6, 31.7, 1, "31% Cl 3p, 27% C 2p"], [12.7, 37.5, 2, "46% C 2p"], [12.8, 31.7, 2, "45% C 2p, 38% H 1s"], [12.8, 40.8, 1, "66% C 2p"], [12.9, 46.7, 2, "43% O 2p"], [13.3, 51.6, 1, "51% O 2p, 21% Mo 4d"], [13.4, 43.9, 3, "30% O 2p, 26% C 2p"], [13.4, 57.9, 1, "53% O 2p, 26% Mo 4d"], [13.6, 35.7, 2, "41% C 2p, 30% H 1s"], [13.7, 31.6, 1, "47% C 2p, 35% H 1s"], [14.7, 31.6, 2, "51% C 2p, 27% H 1s"], [15.2, 38.0, 2, "51% C 2p, 22% N 2p"], [15.8, 25.5, 2, "64% C 2p, 30% H 1s"], [16.6, 31.3, 2, "53% C 2p, 21% N 2p"], [16.7, 25.3, 2, "56% C 2p, 23% H 1s"], [19.9, 37.6, 2, "28% C 2p, 27% H 1s"], [20.7, 38.6, 2, "39% C 2s, 33% H 1s"], [23.4, 39.7, 2, "44% C 2s, 27% H 1s"], [23.8, 16.1, 2, "90% Cl 3s"], [25.0, 36.8, 2, "56% C 2s, 24% H 1s"], [27.6, 76.9, 2, "64% O 2s"], [28.0, 54.4, 2, "32% N 2s, 23% C 2s"], [45.4, 50.5, 2, "98% Mo 4p", "DFT's"], [47.5, 49.8, 4, "96% Mo 4p", "DFT's"], [73.8, 33.1, 2, "97% Mo 4s", "DFT's"], [280.3, 435.5, 8, "99% C 1s", "DFT's"], [392.5, 601.4, 2, "100% N 1s", "DFT's"], [523.5, 793.8, 2, "100% O 1s", "DFT's"]], "BEB_cross_section_Å²": {"8 eV": 0.00185, "10 eV": 0.362, "12 eV": 1.12, "15 eV": 3.69, "20 eV": 9.02, "30 eV": 16.6, "50 eV": 22.8, "70 eV": 24.1, "100 eV": 23.5, "200 eV": 18.8, "500 eV": 11.1, "1000 eV": 6.72}, "its_peak": {"eV": 75, "Å²": 24.2}, "BEB_rate_coefficient_for_Maxwellian_electrons_m³_per_s": {"kT = 2 eV": 7.1e-16, "kT = 3 eV": 5.3e-15, "kT = 5 eV": 3.3e-14, "kT = 10 eV": 1.7e-13}, "agreement": "Its first level, at 7.98 eV, is 1% above ωB97M-V's vertical ionisation energy. Its peak is 17% above that on Hartree–Fock's levels, and its rate at kT = 3 eV is 56% above theirs."}, "in_ωB97M-V": {"dipole_moment_D": 4.36, "mean_polarisability_Å³": 17.4}, "atoms_in_ωB97X-D3(BJ)_Å": "Mo 0.000 0.000 0.000; O 0.931 0.127 -1.370; Cl -0.903 1.922 0.896; C -2.206 -1.512 1.406; C -0.888 -2.156 1.819; N 0.261 -1.483 1.222; C 1.535 -2.081 1.600; C 2.733 -1.332 1.038; H -2.272 -0.465 1.744; H -2.342 -1.541 0.308; H -3.058 -2.052 1.844; H -0.794 -2.131 2.921; H -0.883 -3.223 1.523; H 1.559 -3.135 1.262; H 1.594 -2.106 2.705; H 2.738 -1.346 -0.062; H 2.735 -0.280 1.370; H 3.669 -1.794 1.388", "notes_on_the_results": {"doubts": ["The singlet of MoOCl(NEt2) lies too close to its triplet to be sure of its spin.", "In ωB97M-V, MoOCl(NEt2)⁺ at the neutral's structure is a mixture of spins (⟨S²⟩ is 1.03, against 0.75 for a pure doublet), and no energy is corrected for that."]}, "run_times": ["ωB97X-D3(BJ) relaxations of a neutral species, with its vibrations, and its single points in four functionals and with spin–orbit coupling, and its ions at that structure, its Hartree–Fock orbitals and its dipole in small fields, in PySCF (18 atoms): 4,555 s on 8 vCPUs (AMD EPYC).", "ωB97X-D3(BJ) single points of a neutral and its cation, with the neutral's Hartree–Fock orbitals and G0W0 levels, in PySCF (18 atoms): 352 s on 8 vCPUs (Intel Xeon)."]}